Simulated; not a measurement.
{"fragment": "CO2", "formula": "CO2", "face": "ε-TaN(10-11)", "about": "Part of a network of reactions for the thermal atomic layer deposition of TaN on itself. The slab was cut from the crystal at rev-vdW-DF2's lattice (a = 5.210, c = 2.913 Å), and is 9.2 Å thick, with its lowest 58% of atoms held and N outermost. In rev-vdW-DF2 it had the lowest surface energy of 12 endings with the film's own formula, of 4 low-index faces that aren't polar, each in its smallest cell. In rev-vdW-DF2's tests of this slab with Cl, CO and an adatom, a finer k-mesh than the energies' moved an energy of adsorption by up to 0.02 eV (0.7%), a wider cell (where the site was the same) by 0.006 eV (0.3%), and more held layers by 0.03 eV (1.1%), where the percentages are of those energies' mean size. Vibrations are taken on a rigid slab, so by the reduced mass the stretch of a bond to one of its N, other than H's, can be a quarter or more too low. The film is taken to be this form of the crystal, though it may grow in another, or be amorphous.", "method": "Plane-wave PAW DFT. rev-vdW-DF2 made the structures and vibrations, from starts that learned potentials proposed, and r²SCAN+rVV10, optB88-vdW and RPBE are single points on those structures. optB88-vdW is close kin to rev-vdW-DF2, so their agreement shows little, and RPBE has no dispersion, so it binds large fragments too weakly. A star marks what is adsorbed. Each fragment is alone in its cell on a clean face, where a film that grows is crowded and rough. Energies are electronic, with no zero-point energy unless they say so. The slab is Ta48N48, with its lowest 56 atoms held, in a cell of 1.12 nm² by 22.5 Å, with a dipole correction. Its k-mesh is 2×2 shifted for structures and 3×3 shifted for energies, which are extrapolated from a Gaussian smearing of 0.2 eV. Each energy had a search for lower electronic states. rev-vdW-DF2's also tested for a magnet, and the other methods have spin only where it found one. Free molecules and solids were relaxed in rev-vdW-DF2 too, in cells and meshes of their own, and each method has one cutoff for them and the slab. Atoms count as bonded within 1.22 times the sum of their covalent radii plus 0.1 Å, and hollows of different stacking aren't told apart. Wavenumbers are with the slab held still, so by the reduced mass the stretch of a bond to one of its atoms is too low, by up to about half where that atom is much the lighter.", "search": "The learned potential PET-MAD relaxed 112 starts, which were made by docking it at random sites. It then tried 64 changes to the lowest. Another learned potential relaxed 144 more starts. DFT relaxed 3 of the proposed structures.", "known_errors": ["Against 9 binding energies of H, O and small molecules on Ru, Rh and Ir, derived from measurements, the mean absolute error was 0.33 eV (29% of the mean size) in rev-vdW-DF2, 0.49 (43%) in r²SCAN+rVV10, 0.33 (29%) in optB88-vdW and 0.29 (25%) in RPBE. In rev-vdW-DF2, all of them were too strong. RPBE's error is mostly that of NH₃ and two alkanes, which it binds too weakly or not at all. In rev-vdW-DF2, 7 differences between them of over 0.2 eV (0.61 on average) were 25% off, and 100% had the right sign. So rev-vdW-DF2 missed our pass mark (0.2 eV and 25%, with differences under 50% off and 85% right in sign). Trends between faces are barely tested. No measured case had a halogen, a precursor or a large ligand, or was on Mo or a compound.", "A random 75 early fragments were searched again, about three times as hard and from another seed. In rev-vdW-DF2 that found a state over 0.1 eV lower (3% of a mean formation energy) in 6 of them, by at most 0.8 eV. The larger ones among them had had about 50 to 65 starts on PET-MAD, where later ones have 112."], "first_starts_that_became_something_else_on_PET-MAD": {"CO* + O*": 20}, "adsorption_energy_eV": {"reaction": "CO2(g) → CO2*", "rev-vdW-DF2": -2.57, "r²SCAN+rVV10": -2.9, "optB88-vdW": -2.61, "RPBE": -1.56, "range": "1.34 eV, 56% of their mean size (0.33 eV without RPBE)", "signs": "agree"}, "formation_energy_eV": {"reaction": "2 H2O(g) + CH4(g) → CO2* + 4 H2(g)", "rev-vdW-DF2": -0.59, "r²SCAN+rVV10": -0.58, "optB88-vdW": -0.73, "RPBE": 0.46, "range": "1.19 eV, 202% of their mean size (0.15 eV without RPBE)", "signs": "differ, but only by RPBE's"}, "desorption": {"about": "Whole, by detailed balance with an ideal gas, assuming that every collision sticks with no barrier, on 15 sites a nm². It may react sooner. The adsorbate's atoms vibrate harmonically on a rigid slab, with imaginary modes and those under 50 cm⁻¹ raised to that, which understates the entropy of what is loosely bound.", "°C": [200, 300, 400], "rev-vdW-DF2_zero_point_change_on_adsorbing_eV": -0.02, "free_energy_of_adsorption_at_10_Pa_eV": {"rev-vdW-DF2": [-1.37, -1.11, -0.86], "r²SCAN+rVV10": [-1.69, -1.44, -1.18], "optB88-vdW": [-1.4, -1.14, -0.89], "RPBE": [-0.35, -0.1, 0.16]}, "log10_rate_constant_per_s": {"rev-vdW-DF2": [-10.5, -5.7, -2.4], "r²SCAN+rVV10": [-14.0, -8.6, -4.8], "optB88-vdW": [-10.8, -6.0, -2.6], "RPBE": [0.3, 3.2, 5.2], "range": [14.3, 11.8, 10.0], "range_without_RPBE": [3.5, 2.9, 2.4]}}, "in_rev-vdW-DF2": {"bonded": "O to 1 Ta; C to 3 Ta; O to 2 Ta", "bonds_to_the_slab_Å": {"O1–Ta(s)": [2.14], "C2–Ta(s)": [2.2, 2.46, 2.54], "O3–Ta(s)": [2.16, 2.18]}, "own_bonds_Å": {"O1–C2": 1.31, "C2–O3": 1.46}, "bader_charge_e": -1.65, "bader_charges_e": {"O1": -1.11, "C2": 0.54, "O3": -1.08}, "work_function_eV": {"clean": 4.28, "with_it": 4.72}, "d_band_centre_of_the_bonded_atoms_when_clean_eV": 0.9, "largest_move_of_a_slab_atom_Å": 0.19, "wavenumbers_cm-1": "224 286 291 367 400 532 573 815 1209", "poses_and_their_eV_above_it_on_the_structures_mesh": [["O to 1 Ta; C to 3 Ta; O to 2 Ta", 0.0], ["O to 2 Ta; C to 3 Ta; O to 1 Ta", 0.25]], "structure_Å": "O1 0.00 0.00 1.32; C2 -0.13 1.03 0.52; O3 0.87 2.08 0.61; Ta(s) 0.36 -1.18 -0.43; Ta(s) 1.69 1.25 -1.24; Ta(s) -1.83 1.25 -0.86; Ta(s) 0.35 3.85 -0.51"}, "run_times": ["a search for a fragment's poses with the learned potential PET-MAD (99 atoms): 539 s on 16 vCPUs (Intel Xeon).", "relaxations with a learned potential, and not DFT (99 atoms): 27 s on one shared H100.", "rev-vdW-DF2 relaxation of a slab, 4 runs (96 to 99 atoms): 72 to 207 s each on 16 vCPUs (AMD EPYC, Intel Xeon).", "rev-vdW-DF2 single point on a slab, with a search for lower electronic states, 3 runs (96 to 99 atoms): 37 to 714 s each on 16 vCPUs (AMD EPYC).", "r²SCAN+rVV10 single point on a slab, with a search for lower electronic states, 2 runs (96 to 99 atoms): 246 to 267 s each on 16 vCPUs (AMD EPYC).", "optB88-vdW single point on a slab, with a search for lower electronic states, 2 runs (96 to 99 atoms): 66 to 155 s each on 16 vCPUs (AMD EPYC, Intel Xeon).", "RPBE single point on a slab, with a search for lower electronic states, 2 runs (96 to 99 atoms): 85 to 111 s each on 16 vCPUs (AMD EPYC).", "rev-vdW-DF2 force constants of an adsorbate by finite differences in the DFT code (99 atoms): 1,013 s on 16 vCPUs (Intel Xeon)."]}